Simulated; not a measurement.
{"formula": "Gd6BiO12", "space_group": "R-3", "property": "relaxed structure and formation energy", "method": {"name": "r²SCAN", "program": "dft", "known_error": "On oxides and halides in our tests, it missed measured formation enthalpies by 0.07 eV per atom and volumes by 1% on average. Its competing phases and elements may have used any of our builds. Put on one zero, their energies agreed within 0.13 meV per atom in nine of ten, but about one magnetic run in fifty ended in another state."}, "notes": ["A learned potential took the relaxation's first steps, and DFT finished it. No distortion of lower symmetry was looked for, except any that an order of spins or orbitals brings, so the crystal may be unstable against one.", "The values with spin–orbit coupling rest on a further run, with no atom moved and the spins started along c. All the others leave it out. In our tests on four compounds of Pb, formation energies lay 0.12 eV per atom below measured enthalpies on average without the coupling, and 0.03 below with it.", "The hull is built from a list of measured and predicted phases of these elements, in the same method. Most of those were relaxed by a learned potential and then loosely by DFT, which in a few left the potential's cell as it was.", "Without spin–orbit coupling, which lowers free atoms of Tl, Pb, Bi and Po, the cohesive energy is too high.", "The states at the Fermi level are averaged over about 0.1 eV.", "A label such as O1 counts that element's sites, in the structure's order.", "The formation energy is relative to ferromagnetic hcp Gd, rhombohedral Bi and O₂ molecules.", "Our list of phases has no other structure of this formula, so none was compared.", "Without a U, r²SCAN can turn an insulating oxide or halide with moments into a metal.", "r²SCAN can choose the wrong magnetic order in a metal."], "structure": {"cell": {"a": 10.024, "c": 9.479}, "sites": [["Gd", "18f", 0.0464, 0.2571, 0.6489], ["Bi", "3a", 0, 0, 0], ["O", "18f", 0.0348, 0.2225, 0.3997], ["O", "18f", 0.0419, 0.2001, 0.8891]], "relaxed_in": "r²SCAN", "before_relaxation": {"source": "a guess, made by putting other elements into another crystal's structure, and relaxing or resizing it with learned potentials", "space_group": "R-3", "cell": {"a": 10.043, "c": 9.488}, "sites": [["Gd", "18f", 0.0454, 0.2564, 0.6473], ["Bi", "3a", 0, 0, 0], ["O", "18f", 0.0349, 0.2223, 0.4002], ["O", "18f", 0.0425, 0.2016, 0.8886]]}}, "values": {"formation_energy_eV_per_atom": -3.156, "energy_above_hull_meV_per_atom": 4, "cohesive_energy_eV_per_atom": 6.34, "band_gap_eV": 0.0, "states_at_fermi_level_per_eV_per_atom": 0.35, "unenhanced_sommerfeld_coefficient_mJ_per_K2_per_mol_of_atoms": 0.83, "density_g_per_cm3": 8.12, "volume_Å3_per_atom": 14.47, "magnetic_order": "ferromagnetic", "kind_of_order_is_decided_in_this_method": true, "net_moment_μB_per_formula_unit": 41.0, "formation_energy_with_spin_orbit_eV_per_atom": -3.132, "band_gap_with_spin_orbit_eV": 0.0, "states_at_fermi_level_with_spin_orbit_per_eV_per_atom": 0.35, "dimensions_of_bonding": 3, "is_polar": false, "nearest_neighbours_Å": {"Bi–O": 2.11, "Gd–O": 2.25}, "neighbours": {"Gd": "7 O at 2.25 to 2.60 Å", "Bi": "6 O at 2.11 Å [BiO₆ octahedron, angles 83 to 97°]", "O1": "4 Gd at 2.25 to 2.38 Å", "O2": "1 Bi at 2.11 Å and 3 Gd (1 at 2.34, 1 at 2.39 and 1 at 2.60 Å)"}, "shortest_distances_of_other_pairs_Å": {"Gd–Bi": 3.65, "Gd–Gd": 3.66}, "lowest_mixture_of_other_formulas": [{"formula": "Gd3BiO7", "space_group": "P-1", "share_of_atoms": 0.579, "formation_energy_eV_per_atom": -2.914, "structure_is_by_analogy": true}, {"formula": "Gd2O3", "space_group": "Ia-3", "share_of_atoms": 0.263, "formation_energy_eV_per_atom": -3.722, "structure_is_from": "the Materials Project"}, {"formula": "GdO2", "space_group": "C2/m", "share_of_atoms": 0.158, "formation_energy_eV_per_atom": -3.124, "structure_is_by_analogy": true}], "energy_above_that_mixture_meV_per_atom": 4}, "notes_on_the_results": {"notes": ["Through its 7 O, Gd shares edges with 8 Gd and 1 Bi, and corners with 2 Gd and 1 Bi. Through its 6 O, Bi shares edges with 6 Gd, and corners with 6 Gd.", "The relaxed crystal is itself among the listed phases, one built by analogy with a form of Y₆BiO₁₂.", "Its Fermi level lies about 0.1 eV below a gap of about 2.1 eV, with 1 hole between them for every 19 atoms."]}, "run_times": {"relaxation_and_ground_state": ["The learned potential PET-OMat, first guess at the structure, which DFT may not use (19 atoms): 9 s on 4 vCPUs (AMD EPYC).", "r²SCAN single point (19 atoms, 54 k-points, spin-polarised): 13 s on 4 vCPUs (AMD EPYC).", "r²SCAN single point, 18 runs (spin-polarised): from 7 s (19 atoms, 128 k-points, light settings) to 67 s (38 atoms, 216 k-points) on 16 vCPUs (AMD EPYC), summing to 7.0 min.", "r²SCAN relaxation, 4 runs (spin-polarised): from 17 s (19 atoms, 160 k-points, 6 steps) to 78 s (38 atoms, 80 k-points, 7 steps) on 16 vCPUs (AMD EPYC), summing to 3.0 min.", "r²SCAN single point with band energies, 2 runs (19 atoms, 432 k-points, spin-polarised): 19 s (bands at 7 k-points) and 34 s (bands at 156 k-points) on 16 vCPUs (AMD EPYC).", "r²SCAN single point with density of states (19 atoms, 81 k-points, 648-point k-mesh for the density of states, spin-polarised): 15 s on 16 vCPUs (AMD EPYC).", "r²SCAN+SOC single point with density of states (19 atoms, 81 k-points, 648-point k-mesh for the density of states): 3.6 min on 16 vCPUs (AMD EPYC).", "Together these used 4.0 vCPU-hours."]}}